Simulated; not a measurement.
{"formula": "InSb", "space_group": "F-43m", "property": "relaxed structure and ground state", "method": {"name": "LAK", "program": "VASP 6.6.1", "in_general": "The crystal is relaxed with density functional theory in VASP, a plane-wave PAW code, using LAK, a meta-GGA functional, with spin. DFT starts from a learned potential's guess (PET-MAD or PET-OMat) where that lies near the starting structure, and from the starting structure too where the guess goes far. A few collinear magnetic orders are tried wherever a moment survives, and the relaxation keeps the starting symmetry unless such an order lowers it. All this is at 0 K, for perfectly ordered crystals, without zero-point energy, spin–orbit coupling, a Hubbard U or long-range dispersion forces. VASP gives the energies, forces and stresses, and our own optimiser moves the atoms and the cell, with the stress corrected for the finite cutoff."}, "structure": {"cell": {"a": 6.712}, "sites": [["In", "4a", 0, 0, 0], ["Sb", "4c", 0.25, 0.25, 0.25]], "relaxed_in": "LAK", "starting_structure": "a measured one from the Crystallography Open Database", "before_relaxation": {"space_group": "F-43m", "cell": {"a": 6.487}, "sites": [["In", "4a", 0, 0, 0], ["Sb", "4c", 0.25, 0.25, 0.25]]}}, "values": {"volume_Å3_per_atom": 37.79, "density_g_per_cm3": 5.2, "formation_energy_eV_per_atom": -0.339, "band_gap_eV": 0.0, "magnetic_order": "none"}, "measured": ["Measured at an unlisted temperature: a = 6.478 Å (Wyckoff, Crystal Structures, volume 1, 1963; COD 9008853). The relaxed volume is 11.2% larger.", "The calculation began from the structure of COD 1538815 (Kolm et al., Physical Review 108, 965, 1957)."], "notes_on_the_results": {"notes": ["Relaxed InSb: space group F-43m, 2 atoms in the primitive cell, 37.79 Å³ per atom, 5.20 g/cm³", "Neighbours: In has 4 Sb at 2.91 Å [tetrahedron]. Sb has 4 In at 2.91 Å [tetrahedron].", "Formation energy: −0.339 eV per atom, from tetragonal In (space group I4/mmm) and rhombohedral Sb (space group R-3m).", "Magnetism: no moments survive from a start with parallel spins.", "Band gap (LAK): none, or under 0.05 eV, as the valence and conduction bands touch or nearly do. The density of states at the Fermi level, averaged over about 0.1 eV, is under 0.02 per eV per atom."]}, "run_times": {"this_calculation": ["VASP, LAK single point (2 atoms, 4×4×4 k-mesh, spin-polarised, light settings): 45 s on 4 vCPUs (AMD EPYC).", "The learned potential PET-OMat, finite-difference Hessian to precondition DFT's relaxation, 3 runs (2 atoms): 8 to 10 s each on 4 vCPUs (AMD EPYC), summing to 27 s.", "VASP, LAK relaxation, 3 runs (2 atoms): from 1.9 min (5×5×5 k-mesh, 4 steps) to 3.0 min (11×11×11 k-mesh, 3 steps) on 4 vCPUs (AMD EPYC), summing to 7.6 min.", "VASP, LAK single point with band energies (2 atoms, 9×9×9 k-mesh, bands at 243 k-points): 3.6 min on 4 vCPUs (AMD EPYC).", "Together these used 50 vCPU-minutes."]}}